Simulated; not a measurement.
{"formula": "KFe(SeO4)2", "space_group": "R-3", "property": "relaxed structure and formation energy", "method": {"name": "r²SCAN+U (U = 2.5 eV on Fe)", "program": "dft", "known_error": "On oxides and halides with a U in our tests, it missed measured formation enthalpies by 0.03 eV per atom and volumes by 1% on average. Its competing phases and elements may have used any of our builds. Put on one zero, their energies agreed within 0.13 meV per atom in nine of ten, but about one magnetic run in fifty ended in another state."}, "notes": ["A learned potential took the relaxation's first steps, and DFT finished it. No distortion of lower symmetry was looked for, except any that an order of spins or orbitals brings, so the crystal may be unstable against one.", "The hull is built from a list of measured and predicted phases of these elements, in the same method. Most of those were relaxed by a learned potential and then loosely by DFT, which in a few left the potential's cell as it was.", "The energies of the metals with a U, and of O₂, F₂ and Cl₂, each have a shift that is fitted to measured formation enthalpies.", "A label such as O1 counts that element's sites, in the structure's order.", "The formation energy is relative to bcc K, Fe's fitted energy, trigonal Se and O₂'s fitted energy.", "Its gap is called direct or indirect in the zone of the magnetic cell, which is twice as large as the crystal's primitive cell and folds its bands.", "In our tests on oxides, the gap in r²SCAN with a U missed measured ones by 0.5 eV on average, and was about as often too wide as too narrow.", "r²SCAN+U can choose the wrong magnetic order, or give one to a crystal that really has none."], "caution": "Some of these results are doubtful; see the notes after them.", "values": {"formation_energy_eV_per_atom": -1.233, "energy_above_hull_meV_per_atom": 6, "band_gap_eV": 2.83, "gap_is_direct": false, "least_direct_gap_eV": 2.86, "density_g_per_cm3": 3.61, "volume_Å3_per_atom": 14.59, "magnetic_order": "antiferromagnetic", "kind_of_order_is_decided_in_this_method": false, "net_moment_μB_per_formula_unit": 0.0, "dimensions_of_bonding": 3, "is_polar": false, "nearest_neighbours_Å": {"Se–O": 1.62, "Fe–O": 2.01, "K–O": 2.96}, "neighbours": {"K": "12 O (6 at 2.96 and 6 at 3.41 Å)", "Fe": "6 O at 2.01 Å [FeO₆ octahedron]", "Se": "4 O (1 at 1.62 and 3 at 1.66 Å) [SeO₄ tetrahedron]", "O1": "1 Se at 1.62 Å and 3 K at 2.96 Å", "O2": "1 Se at 1.66 Å, 1 Fe at 2.01 Å (Se–O–Fe 132°) and 1 K at 3.41 Å"}, "shortest_distances_of_other_pairs_Å": {"K–Se": 3.72}, "lowest_mixture_of_other_formulas": [{"formula": "Fe2(SeO4)3", "space_group": "P2_1/c", "share_of_atoms": 0.708, "formation_energy_eV_per_atom": -1.024, "structure_is_from": "the Materials Project"}, {"formula": "K2SeO4", "space_group": "Pnma", "share_of_atoms": 0.292, "formation_energy_eV_per_atom": -1.634, "structure_is_from": "the Materials Project"}], "energy_above_that_mixture_meV_per_atom": -31}, "structure": {"cell": {"a": 4.967, "c": 24.587}, "sites": [["K", "3a", 0, 0, 0], ["Fe", "3b", 0, 0, 0.5], ["Se", "6c", 0, 0, 0.2372], ["O", "6c", 0, 0, 0.303], ["O", "18f", 0.0067, 0.3643, 0.8818]], "relaxed_in": "r²SCAN+U (U = 2.5 eV on Fe)", "before_relaxation": {"source": "a calculated one from the Alexandria database", "space_group": "R-3", "cell": {"a": 5.058, "c": 25.482}, "sites": [["K", "3a", 0, 0, 0], ["Fe", "3b", 0, 0, 0.5], ["Se", "6c", 0, 0, 0.2354], ["O", "6c", 0, 0, 0.3], ["O", "18f", 0.0037, 0.3672, 0.8808]]}}, "notes_on_the_results": {"notes": ["The lowest orders that were compared lie within 1 meV per magnetic atom of each other, so in this method the crystal would order only below about 10 K, if at all, unless other pairs of spins couple more strongly.", "Through its 6 O, Fe shares corners with 6 Se. Through its 4 O, Se shares corners with 3 Fe. That count leaves out K.", "The crystal lies 6 meV per atom above another structure of this formula, one from Alexandria in space group C2/m. That structure has a formation energy of −1.239 eV per atom and 15.1 Å³ per atom, and is listed with 12 atoms in its primitive cell. On its own mesh of k-points, that structure's gap is 2.4 eV in r²SCAN+U (a full calculation may find another magnetic order, and a gap that differs by about 1 eV).", "The magnetic order is undecided, since the lowest states are too close to rank with confidence.", "The gap depends on the order: in r²SCAN+U and on the same k-points, another state, with a net moment of 5.0 μB per formula unit, has a gap that is 0.08 eV narrower.", "Occupations of the d shells' natural orbitals, out of 1 for each spin, with U = 2.5 eV on Fe: Fe, majority 1.00 × 2, 0.99 × 3 and minority 0.23 × 2, 0.10, 0.07 × 2."]}, "run_times": {"relaxation_and_ground_state": ["The learned potential PET-OMat, first guess at the structure, which DFT may not use (12 atoms): 10 s on 4 vCPUs (Intel Xeon).", "r²SCAN+U single point, 6 runs (12 atoms): from 4 s (64 k-points, light settings) to 17 s (98 k-points, spin-polarised, light settings) on 4 vCPUs (Intel Xeon), summing to 68 s.", "r²SCAN+U single point, 5 runs (spin-polarised): from 4 s (24 atoms, 49 k-points, light settings) to 91 s (24 atoms, 128 k-points) on 16 vCPUs, summing to 2.1 min.", "r²SCAN+U relaxation (12 atoms, 50 k-points, spin-polarised, 7 steps): 5 s on 16 vCPUs (AMD EPYC).", "r²SCAN+U single point with band energies, 2 runs (24 atoms, 128 k-points, spin-polarised): 56 s (bands at 52 k-points) and 2.1 min (bands at 116 k-points) on 16 vCPUs (Intel Xeon).", "Together these used 88 vCPU-minutes."]}}